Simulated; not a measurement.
{"formula": "La2ZnIn8", "space_group": "P4/mmm", "property": "optical response and colour of a metal", "method": {"name": "r²SCAN", "program": "dft", "known_error": "In our tests on 21 metals, its reflectance near 633 nm missed the measured one by 4 percentage points in the median, but by 19 to 28 in copper, TiN and AuAl₂, and in an earlier test by 38 in VN."}, "notes": ["The spectrum is that of independent particles, without local fields or spin–orbit coupling. The free electrons' damping isn't calculated, but taken as 0.1 eV. The transitions between bands are smeared by 0.1 eV, and their lifetimes, which would smooth peaks and dips, are left out.", "A reflectance is a flat surface's at normal incidence, and the colour is that of its mirror reflection in daylight. They and ε are means over polarisations. The film is free-standing and has that mean ε, and the sunlight is AM1.5G. The sphere is far smaller than the wavelength, and a value for a range is a mean over photon energy.", "r²SCAN misplaces the f levels of La, so the transitions from or to them are unreliable.", "The lowest plasmon is taken as the first energy at which ε₁ rises through zero with an ε₂ under 2, or under 5 if that zero is sharp. The strongest peak of energy loss can lie far higher. Over 8 eV ε₁ often grazes zero, so the plasmon can be many eV wide, and another zero could have counted. Its energy hasn't been tested against measurement."], "structure": {"cell": {"a": 4.839, "c": 12.286}, "sites": [["La", "2g", 0, 0, 0.3083], ["Zn", "1a", 0, 0, 0], ["In", "2e", 0, 0.5, 0.5], ["In", "2h", 0.5, 0.5, 0.3074], ["In", "4i", 0, 0.5, 0.1236]], "relaxed_in": "r²SCAN", "starting_structure": "a calculated one from the Alexandria database"}, "values": {"unscreened_plasma_energy_of_free_electrons_eV": 5.02, "least_unscreened_plasma_energy_over_polarisations_eV": 4.48, "polarisation_of_plasmon_and_onset": "across c", "lowest_plasmon_eV": 11.73, "interband_onset_eV": null, "reflectance_percent": {"450 nm": 66, "550 nm": 73, "633 nm": 74, "650 nm": 74}, "permittivity_at_633_nm": {"ε1": -19, "ε2": 22}, "interband_ε2": {"0.5 eV": 111, "0.75 eV": 67, "1 eV": 47, "1.25 eV": 38, "1.5 eV": 32, "2 eV": 20, "3 eV": 9.5, "5 eV": 5.6}, "plasmonic_quality_−ε1/ε2_at_633_nm": 0.85, "colour_CIELAB": {"L*": 88, "a*": -1, "b*": 5, "C*": 5}, "sunlight_absorbed_by_an_opaque_piece_percent": 26, "daylight_through_a_10_nm_film_percent": 22, "width_of_hyperbolic_range_eV": 0.0, "absorption_of_a_small_sphere_in_water_um2_per_um3": {"400 to 700 nm": 15, "700 to 1350 nm": 3.1}, "mean_interband_ε2_from_800_to_2500_nm": 54}, "ground_state": {"method": "r²SCAN", "program": "dft", "energy_above_hull_meV_per_atom": 28, "magnetic_order": "none"}, "notes_on_the_results": {"notes": ["The free electrons' plasma energy is 5.02 eV (5.3 across c and 4.5 along c). The plasmon is given for light polarised across c, where the crystal conducts best. With the transitions between bands, the lowest plasmon lies at 11.73 eV, where that polarisation's ε₁ rises through zero and ε₂, with the free electrons' part, is 0.25.", "For light polarised across c, the ε₂ of the transitions between bands is already over 1 at 0.3 eV, the lowest energy that is looked at, so no onset is given. A clear window, in which it stays under 1 just above the plasmon, is looked for only where the plasmon lies under 5 eV.", "The absorption of a small sphere of it in water has no strong, clear peak between 0.5 and 5 eV, but rises to 83 μm² per μm³ by 5 eV. The sphere's plasmon needs ε₁ near −3.5 and a small ε₂."]}, "run_times": {"this_property": ["r²SCAN single point with independent-particle optics (11 atoms, 200 k-points, 175 bands, k·p interpolation between the k-points): 2.1 min on 4 vCPUs (AMD EPYC)."]}}